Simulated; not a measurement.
{"formula": "V4O7", "space_group": "P-1", "property": "a calculation that gave no result", "of": {"calculation": "a search for hops in a learned potential", "settings": {"ion": "O", "by": "interstitial"}}, "method": {"name": "a search for hops in a learned potential, for the crystal as relaxed in r²SCAN+U (U = 1 eV on V)", "program": "UPET 0.3.1, and the DFT code"}, "notes": ["The remaining notes are on the crystal's structure and ground state.", "In our tests on oxides, the gap in r²SCAN with a U missed measured ones by 0.5 eV on average, and was about as often too wide as too narrow.", "r²SCAN+U can choose the wrong magnetic order, or give one to a crystal that really has none."], "caution": "The crystal's structure or ground state is in some doubt; see the notes after the results.", "structure": {"cell": {"a": 5.553, "b": 6.854, "c": 6.966, "alpha": 63.31, "beta": 71.54, "gamma": 76.48}, "sites": [["V", "2i", 0.193, 0.0972, 0.2565], ["V", "2i", 0.1868, 0.102, 0.7542], ["V", "2i", 0.2754, 0.632, 0.5925], ["V", "2i", 0.2776, 0.6259, 0.0894], ["O", "2i", 0.03, 0.1689, 0.0155], ["O", "2i", 0.0851, 0.4001, 0.2513], ["O", "2i", 0.1655, 0.7725, 0.3021], ["O", "2i", 0.201, 0.944, 0.5726], ["O", "2i", 0.3576, 0.3294, 0.593], ["O", "2i", 0.4041, 0.525, 0.8496], ["O", "2i", 0.4528, 0.8902, 0.8709]], "relaxed_in": "r²SCAN+U (U = 1 eV on V)", "starting_structure": "a measured one from the Crystallography Open Database"}, "ground_state": {"method": "r²SCAN+U", "program": "dft", "energy_above_hull_meV_per_atom": 0, "magnetic_order": "ferromagnetic"}, "notes_on_the_results": {"notes": ["No barrier is given for interstitial O, since the search in the learned potential failed to reach the saddle of a hop that may decide the barrier. So DFT had no sound path to calculate. The search ran in the learned potential PET-OMat, in a supercell of 88 atoms that repeats every 9.5 Å, with the crystal's lattice held. The interstitial and its saddles were then relaxed again in a cell of 264 atoms (12.4 Å), whose energies are given. The potential has no notion of charge. The interstitial can rest in several forms. Form A is a pair of O atoms 2.08 Å apart that share one O6 site. Form B, which is 0.11 eV higher, is at (0.38, 0.19, 0.45), with 3 V at 1.83 to 2.12 Å and 5 O at 2.16 to 2.50 Å. Form C, which is 0.30 eV higher, is a pair of O atoms 2.11 Å apart that share one O5 site. Form D, which is 0.31 eV higher, is at (0.02, 0.42, 0.63), with 3 V at 1.94 to 1.98 Å and 4 O at 2.13 to 2.48 Å. Form E, which is 0.41 eV higher, is a pair of O atoms 2.16 Å apart that share one O2 site. Form F, which is 0.45 eV higher, is at (0.51, 0.08, 0.57), with 3 V at 1.83 to 1.99 Å and 4 O at 2.01 to 2.31 Å. Form G, which is 0.65 eV higher, is at (0.46, 0.09, 0.40), with 2 V at 1.87 to 2.01 Å and 3 O at 2.12 to 2.25 Å. Form H, which is 0.61 eV higher, is a pair of O atoms 2.16 Å apart that share one O5 site. Energies are counted from the interstitial's lowest form. The interstitial's lowest hops are one from form A to form E, in which 3 atoms move together, by 1.76, 1.04 and 0.87 Å, with its saddle at 0.53 eV; one from form B to form E, in which 2 atoms move together, by 1.40 and 1.04 Å, at 0.53 eV; one from form C to form E, in which 3 atoms move together, by 1.35, 1.21 and 1.04 Å, at 0.62 eV; one from form A to form C, in which 3 atoms move together, by 1.74, 1.24 and 0.96 Å, at 0.64 eV; one from form A to form C, in which 3 atoms move, but not in step, by 1.78, 1.21 and 0.87 Å, at 0.64 eV. Of 78 candidate hops, 36 were followed to a saddle. As the potential relaxes them, without DFT, the hops that it followed to a saddle cross the crystal along b at 0.78 eV, which is at best an upper limit. That figure doesn't count as a value. Halfway along, and roughly relaxed by the potential in the smaller cell, 2 hops whose saddles weren't reached lie at 0.51 eV and 0.57 eV. The search broke down there, so that is no result. Their bands had their highest images at 37.42 eV and 34.33 eV when given up, which is no result either. Every barrier, place, length and energy here, but the perfect crystal's, comes from structures that the learned potential relaxed and DFT didn't. Fixed settings of the search for hops, unless a run says otherwise: BFGS relaxes the defect's forms to 0.015 eV/Å or for 150 steps, whichever comes first. Each hop is first relaxed halfway along, in up to 5 of the roomiest ways past the atoms in between. Only hops that may bear on a barrier, and a few more, get a band, by one of those ways. Another way gets one only if its middle lies below that band's top, so a lower way can be missed. A band starts with 5 to 9 images between its ends, and has springs of 1 eV/Å² and the improved tangent. FIRE moves it to 0.3 eV/Å or for 25 steps, and then, with its top image climbing and looser limits for the others, to 0.04 eV/Å or for 80 steps. A band that passes a resting place is split there. A top image that hasn't settled is then moved on its own, by BFGS. A hop is given up if its ends relax to other places, if over 0.12 eV/Å is left on its top image, or if an atom jumps over 2.2 Å between images. In a larger cell BFGS relaxes each form and saddle to 0.01 eV/Å or for 110 steps, with a saddle kept from moving along its band. Any band still running 120 minutes into the search is stopped, and so is any relaxation at 180 minutes. Within one search, any second potential only recalculates the energies, with no atom moved, and its figures aren't given here.", "The remaining notes are on the crystal's structure and ground state.", "Learned potentials relaxed some other structures of this formula and put them higher, and DFT didn't calculate them, so one may still be lower."]}, "run_times": {"this_calculation": ["The learned potential PET-OMat, relaxations and nudged elastic bands for an interstitial's hops, then single points of the smaller cell in MACE-MPA-0 (89 atoms, at least 36 paths, minima and saddles relaxed again with 265 atoms): 96 min on 16 vCPUs (AMD EPYC)."]}}